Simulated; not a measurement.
{"formula": "Na3AlF6", "space_group": "P2_1/c", "property": "relaxed structure and ground state", "method": {"name": "LAK", "program": "VASP 6.6.1", "in_general": "The crystal is relaxed with density functional theory in VASP, a plane-wave PAW code, using LAK, a meta-GGA functional, with spin. DFT starts from a learned potential's guess (PET-MAD or PET-OMat) where that lies near the starting structure, and from the starting structure too where the guess goes far. A few collinear magnetic orders are tried wherever a moment survives, and the relaxation keeps the starting symmetry unless such an order lowers it. All this is at 0 K, for perfectly ordered crystals, without zero-point energy, spin–orbit coupling, a Hubbard U or long-range dispersion forces. VASP gives the energies, forces and stresses, and our own optimiser moves the atoms and the cell, with the stress corrected for the finite cutoff."}, "structure": {"cell": {"a": 5.313, "b": 5.547, "c": 9.264, "beta": 124.43}, "sites": [["Na", "2a", 0, 0, 0], ["Na", "4e", 0.2252, 0.06, 0.7458], ["Al", "2d", 0.5, 0, 0.5], ["F", "4e", 0.1741, 0.1767, 0.45], ["F", "4e", 0.2648, 0.7295, 0.431], ["F", "4e", 0.392, 0.0494, 0.2783]], "relaxed_in": "LAK", "starting_structure": "a measured one from the Crystallography Open Database", "before_relaxation": {"space_group": "P2_1/c", "cell": {"a": 5.405, "b": 5.593, "c": 9.448, "beta": 124.71}, "sites": [["Na", "2a", 0, 0, 0], ["Na", "4e", 0.2344, 0.052, 0.7482], ["Al", "2d", 0.5, 0, 0.5], ["F", "4e", 0.1785, 0.1765, 0.453], ["F", "4e", 0.2715, 0.7285, 0.4362], ["F", "4e", 0.3848, 0.0436, 0.2818]]}}, "values": {"volume_Å3_per_atom": 11.26, "density_g_per_cm3": 3.1, "formation_energy_eV_per_atom": -3.492, "band_gap_eV": 7.94, "least_direct_gap_eV": 8.02, "magnetic_order": "none"}, "measured": ["Measured at an unlisted temperature: a = 5.405 Å, b = 5.593 Å, c = 9.448 Å and β = 124.71° (Ross et al., Journal of Solid State Chemistry, 2003; COD 9012281). The relaxed volume is 4.1% smaller. In the measured cell, the relaxed fractional coordinates put every atom within 0.08 Å of its measured place."], "notes_on_the_results": {"notes": ["Relaxed Na₃AlF₆: space group P2_1/c, 20 atoms in the primitive cell, 11.26 Å³ per atom, 3.10 g/cm³", "Neighbours: Na1 has 6 F (2 at 2.18, 2 at 2.23 and 2 at 2.24 Å) [NaF₆ octahedron, angles 85 to 95°]. Na2 has 8 F at 2.25 to 2.83 Å [1 more F at 3.22 Å]. Al has 6 F (4 at 1.81 and 2 at 1.82 Å) [AlF₆ octahedron]. F1 has 1 Al at 1.81 Å and 4 Na at 2.18 to 2.68 Å. F2 has 1 Al at 1.82 Å and 4 Na (3 at 2.24 to 2.45 and 1 at 2.83 Å). F3 has 1 Al at 1.81 Å and 3 Na (1 at 2.23, 1 at 2.25 and 1 at 2.30 Å). The shortest Na–Na distance is 3.08 Å and Na–Al 3.12 Å.", "Formation energy: −3.492 eV per atom, from bcc Na (space group Im-3m), fcc Al (space group Fm-3m) and F₂ molecules.", "Magnetism: no moments survive from a start with parallel spins.", "Band gap (LAK): 7.94 eV, indirect, from the zone-boundary point k = (0.5, 0, 0) to Γ. The least direct gap is 8.02 eV, at Γ. Here k is in the reciprocal axes of the conventional cell."]}, "run_times": {"this_calculation": ["VASP, LAK single point (20 atoms, 24 k-points, spin-polarised, light settings): 3.6 min on 4 vCPUs (AMD EPYC).", "VASP, LAK single point (20 atoms, 96 k-points): 2.0 min on 16 vCPUs (Intel Xeon).", "The learned potential PET-OMat, finite-difference Hessian to precondition DFT's relaxation (20 atoms): 11 s on 4 vCPUs (AMD EPYC).", "VASP, LAK relaxation (20 atoms, 24 k-points, 5 steps): 4.5 min on 16 vCPUs (AMD EPYC).", "VASP, LAK single point with band energies (20 atoms, 48 k-points, bands at 117 k-points): 6.7 min on 16 vCPUs (Intel Xeon).", "Together these used 3.8 vCPU-hours."]}}